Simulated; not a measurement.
{"formula": "CaBi2FeO6", "space_group": "R3", "property": "orbital make-up of the electronic states", "method": {"name": "r²SCAN+U (U = 2.5 eV on Fe), with Löwdin's projections of the states", "program": "our DFT code", "known_error": "In our tests on eleven compounds of Cr to Ni, VASP's U, which acts on other orbitals than our DFT code's, gave the d states 1 to 9 points more of the valence edge, in one made the lowest empty state another band's, and moved the d states' centre up by up to 0.4 eV and the anion's p down by up to 0.6 in the five where those were compared, while another choice of orbitals often changes a share by 10 to 60% of itself."}, "notes": ["Our DFT code projects the states on free atoms' orbitals, made orthogonal by Löwdin's method, and our own script averages over energy, so counts and shares are approximate.", "A shell's centre is the mean energy of the middle 80% of its filled states, over all its element's atoms, and its marks are the means around their 10% and 90% points. Its count includes its share of the bonds, so a formally empty shell has one too.", "What a shell has below the lowest energy that is counted, as in the 2s bands of N, O and F, is left out, so its count can be short.", "Energies are from the valence-band top, and states are counted down to −12 eV, or −17 for Bi 6s. A shell may have gaps between its marks, so its centre is a mean and needn't be a level. Weight in a distant band can pull a mark far out, and the centre too.", "The U lowers the filled states of the shell that it acts on and raises the empty ones, so these figures depend on its size.", "The shares of the highest filled and the lowest empty state are means over any states that are degenerate with them. Those within 0.3 eV can differ, since a flatter band nearby can outweigh that state.", "The rest of the states lies in shells that aren't named, such as most elements' outer s, or in no orbital, as between the atoms. Most metals' empty p shells aren't projected on, so their neighbours' counts and shares take in part of that weight.", "The empty d shell of Ca is projected on for the shares, and not for the counts.", "The d shell of Ca is wide enough to take in part of the neighbours' states, so its weight in the filled states can be too high.", "These states are calculated without spin–orbit coupling, which would split Bi 6p.", "The remaining notes are on the crystal's structure and ground state.", "In our tests on oxides, the gap in r²SCAN with a U missed measured ones by 0.5 eV on average, and was about as often too wide as too narrow.", "r²SCAN+U can choose the wrong magnetic order, or give one to a crystal that really has none."], "caution": "The crystal's structure or ground state is in some doubt; see the notes after the results.", "values": {"filled_shells": {"Bi 6s": {"electrons_per_atom": 1.6, "centre_eV": -8.81, "lower_mark_eV": -10.5, "upper_mark_eV": -1.0}, "Bi 6p": {"electrons_per_atom": 1.3, "centre_eV": -4.15, "lower_mark_eV": -5.5, "upper_mark_eV": -2.3}, "Fe 3d": {"electrons_per_atom": 5.6, "centre_eV": -6.05, "lower_mark_eV": -6.9, "upper_mark_eV": -2.2}, "O 2p": {"electrons_per_atom": 5.1, "centre_eV": -2.91, "lower_mark_eV": -5.4, "upper_mark_eV": -1.1}}, "shares_within_0.3_eV_of_the_valence_band_top_percent": {"O 2p": 69, "Bi 6s": 21, "Bi 6p": 3, "Fe 3d": 3, "Ca 3d": 1, "the rest": 3}, "shares_within_0.3_eV_of_the_conduction_band_bottom_percent": {"O 2p": 65, "Bi 6s": 21, "Fe 3d": 5, "Bi 6p": 3, "Ca 3d": 1, "the rest": 4}, "shares_of_the_highest_filled_state_percent": {"O 2p": 70, "Bi 6s": 21, "Bi 6p": 3, "Fe 3d": 2, "Ca 3d": 1, "the rest": 3}, "shares_of_the_lowest_empty_state_percent": {"O 2p": 63, "Bi 6s": 21, "Fe 3d": 7, "Bi 6p": 3, "Ca 3d": 1, "the rest": 5}}, "structure": {"cell": {"a": 5.705, "c": 14.841}, "sites": [["Ca", "3a", 0, 0, 0], ["Bi", "3a", 0, 0, 0.2153], ["Bi", "3a", 0, 0, 0.7224], ["Fe", "3a", 0, 0, 0.5083], ["O", "9b", 0.0001, 0.7266, 0.6071], ["O", "9b", 0.0075, 0.4047, 0.7811]], "relaxed_in": "r²SCAN+U (U = 2.5 eV on Fe)", "starting_structure": "a calculated one from the Alexandria database"}, "ground_state": {"method": "r²SCAN+U", "program": "our DFT code", "energy_above_hull_meV_per_atom": 86, "magnetic_order": "antiferromagnetic", "kind_of_order_is_decided_in_this_method": false}, "notes_on_the_results": {"notes": ["The remaining notes are on the crystal's structure and ground state.", "The magnetic order is undecided, since the states that were compared may fill their orbitals differently.", "In its magnetic order, a distortion strains the crystal by up to 0.4% and shifts atoms by up to 0.03 Å, which is averaged out in the structure that is given.", "The electrons with a U may settle in several states, and this is the lowest that a search found in this cell."]}, "run_times": {"this_property": ["Our DFT code, r²SCAN+U single point with density of states, 2 runs (20 atoms, 108 k-points, 726-point k-mesh for the density of states, spin-polarised): 6.7 to 8.9 min each on 16 vCPUs (AMD EPYC).", "Of these, the runs added for the analysis of the shells (methods run: r²SCAN+U) used 1.8 vCPU-hours.", "Of these, the runs added for the analysis of the band edges (methods run: r²SCAN+U) used 2.4 vCPU-hours.", "A calculation may also rest on runs that weren't added for it."]}}